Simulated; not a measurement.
{"formula": "WNi6Al", "space_group": "P4/mmm", "property": "optical response and colour of a metal", "method": {"name": "r²SCAN", "program": "dft", "known_error": "In our tests on 21 metals, its reflectance near 633 nm missed the measured one by 4 percentage points in the median, but by 19 to 28 in copper, TiN and AuAl₂, and in an earlier test by 38 in VN."}, "notes": ["The spectrum is that of independent particles, without local fields or spin–orbit coupling. The free electrons' damping isn't calculated, but taken as 0.1 eV. The transitions between bands are smeared by 0.1 eV, and their lifetimes, which would smooth peaks and dips, are left out.", "A reflectance is a flat surface's at normal incidence, and the colour is that of its mirror reflection in daylight. They and ε are means over polarisations. The film is free-standing and has that mean ε, and the sunlight is AM1.5G. The sphere is far smaller than the wavelength, and a value for a range is a mean over photon energy.", "The lowest plasmon is taken as the first energy at which ε₁ rises through zero with an ε₂ under 2, or under 5 if that zero is sharp. The strongest peak of energy loss can lie far higher. Over 8 eV ε₁ often grazes zero, so the plasmon can be many eV wide, and another zero could have counted. Its energy hasn't been tested against measurement."], "structure": {"cell": {"a": 3.566, "c": 7.106}, "sites": [["W", "1a", 0, 0, 0], ["Ni", "1c", 0.5, 0.5, 0], ["Ni", "1d", 0.5, 0.5, 0.5], ["Ni", "4i", 0, 0.5, 0.2494], ["Al", "1b", 0, 0, 0.5]], "relaxed_in": "r²SCAN", "starting_structure": "a calculated one, made by putting other elements into a structure from the Materials Project or the Crystallography Open Database and relaxing it with the learned potential PET-OMat"}, "values": {"unscreened_plasma_energy_of_free_electrons_eV": 2.69, "least_unscreened_plasma_energy_over_polarisations_eV": 2.13, "polarisation_of_plasmon_and_onset": "across c", "lowest_plasmon_eV": 18.29, "interband_onset_eV": null, "reflectance_percent": {"450 nm": 63, "550 nm": 61, "633 nm": 67, "650 nm": 67}, "permittivity_at_633_nm": {"ε1": -8.7, "ε2": 37}, "interband_ε2": {"0.5 eV": 34, "0.75 eV": 49, "1 eV": 51, "1.25 eV": 44, "1.5 eV": 50, "2 eV": 34, "3 eV": 20, "5 eV": 7.0}, "plasmonic_quality_−ε1/ε2_at_633_nm": 0.24, "colour_CIELAB": {"L*": 83, "a*": 3, "b*": 0, "C*": 3}, "sunlight_absorbed_by_an_opaque_piece_percent": 36, "daylight_through_a_10_nm_film_percent": 14, "width_of_hyperbolic_range_eV": 0.0, "absorption_of_a_small_sphere_in_water_um2_per_um3": {"400 to 700 nm": 10, "700 to 1350 nm": 2.4}, "mean_interband_ε2_from_800_to_2500_nm": 46}, "ground_state": {"method": "r²SCAN", "program": "dft", "energy_above_hull_meV_per_atom": 24, "magnetic_order": "none"}, "notes_on_the_results": {"notes": ["The free electrons' plasma energy is 2.69 eV (2.9 across c and 2.1 along c). The plasmon is given for light polarised across c, where the crystal conducts best. That polarisation's ε₁ first rises through zero at 0.41 eV, but with an ε₂ of 52 that is too damped to count as a plasmon. The lowest zero that is sharp, or has little loss, is the plasmon at 18.29 eV.", "Up to 8 eV, the mean ε₂ of the transitions between bands has a local peak of 53 at 1.6 eV. For light polarised across c, the ε₂ of the transitions between bands is already over 1 at 0.3 eV, the lowest energy that is looked at, so no onset is given. A clear window, in which it stays under 1 just above the plasmon, is looked for only where the plasmon lies under 5 eV.", "At 633 nm, depending on the polarisation, it reflects 68% across c and 66% along c, a contrast of 2 points.", "The absorption of a small sphere of it in water has no strong, clear peak between 0.5 and 5 eV, but rises to 75 μm² per μm³ by 5 eV. The sphere's plasmon needs ε₁ near −3.5 and a small ε₂.", "From 2.18 eV to 2.52 eV, ε₁ is negative for one polarisation and positive for another, and that is the widest of several such stretches. But to count as hyperbolic it has to be larger in size than ε₂ in both, and no such range is 0.05 eV wide. Within that stretch it comes nearest at 2.28 eV, where ε is −5.4 + 31i across c and 2.2 + 26i along c."]}, "run_times": {"this_property": ["r²SCAN single point with independent-particle optics (8 atoms, 648 k-points, 324-point k-mesh for the optics, 130 bands, k·p interpolation between the k-points): 70 s on 4 vCPUs (AMD EPYC)."]}}